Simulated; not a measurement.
{"formula": "K2Na2HgAs2", "space_group": "R-3m", "property": "orbital make-up of the electronic states", "method": {"name": "r²SCAN+rVV10, with Löwdin's projections of the states", "program": "our DFT code", "known_error": "In our tests on 61 crystals, our DFT code and VASP agreed within 0.05 eV on a centre and 1 point on a share nine times in ten, but another choice of orbitals often changes a share by 10 to 60% of itself, and typically moves a centre by 0.1 eV, or by 0.3 for an early metal's d and 0.7 for a metal's p."}, "notes": ["Our DFT code projects the states on free atoms' orbitals, made orthogonal by Löwdin's method, and our own script averages over energy, so counts and shares are approximate.", "A shell's centre is the mean energy of the middle 80% of its filled states, over all its element's atoms, and its marks are the means around their 10% and 90% points. Its count includes its share of the bonds, so a formally empty shell has one too.", "Energies are from the valence-band top, and states are counted down to −17 eV. A shell may have gaps between its marks, so its centre is a mean and needn't be a level. Weight in a distant band can pull a mark far out, and the centre too.", "The shares of the highest filled and the lowest empty state are means over any states that are degenerate with them. Those within 0.3 eV can differ, since a flatter band nearby can outweigh that state.", "These states are calculated without spin–orbit coupling, which would split Hg 5d.", "The remaining notes are on the crystal's structure and ground state.", "Without spin–orbit coupling, a narrow gap in r²SCAN+rVV10 of a compound of Sb, Te, Hg or Tl can be too wide as well as too narrow."], "caution": "Some of these results are doubtful; see the notes after them.", "values": {"filled_shells": {"K 3p": {"electrons_per_atom": 6.0, "centre_eV": -14.32, "lower_mark_eV": -14.4, "upper_mark_eV": -14.2}, "Hg 5d": {"electrons_per_atom": 9.9, "centre_eV": -7.04, "lower_mark_eV": -7.6, "upper_mark_eV": -6.8}, "As 4s": {"electrons_per_atom": 1.8, "centre_eV": -9.54, "lower_mark_eV": -10.5, "upper_mark_eV": -6.2}, "As 4p": {"electrons_per_atom": 4.6, "centre_eV": -1.03, "lower_mark_eV": -3.1, "upper_mark_eV": -0.2}}, "shares_within_0.3_eV_of_the_valence_band_top_percent": {"As 4p": 93, "Hg 5d": 2, "the rest": 5}, "shares_within_0.3_eV_of_the_conduction_band_bottom_percent": {"As 4p": 13, "As 4s": 12, "Hg 5d": 2, "the rest": 74}, "shares_of_the_highest_filled_state_percent": {"As 4p": 94, "Hg 5d": 2, "the rest": 4}, "shares_of_the_lowest_empty_state_percent": {"As 4s": 24, "As 4p": 9, "Hg 5d": 3, "the rest": 65}}, "structure": {"cell": {"a": 5.29, "c": 28.356}, "sites": [["K", "6c", 0, 0, 0.2053], ["Na", "6c", 0, 0, 0.3926], ["Hg", "3a", 0, 0, 0], ["As", "6c", 0, 0, 0.0871]], "relaxed_in": "r²SCAN+rVV10", "starting_structure": "a calculated one from the Open Quantum Materials Database"}, "ground_state": {"method": "r²SCAN+rVV10", "program": "our DFT code", "energy_above_hull_meV_per_atom": 28, "magnetic_order": "none"}, "notes_on_the_results": {"notes": ["The highest energy at which K 3p holds most of the states is −14.21 eV, and the next band begins 3.65 eV above that.", "The rest of the states lies in shells that aren't named, such as most elements' outer s, or in no orbital, as between the atoms. At the conduction-band bottom it is so large that the named shells are a poor description. Most metals' empty p shells aren't projected on, so their neighbours' counts and shares take in part of that weight."]}, "run_times": {"this_property": ["Our DFT code, r²SCAN+rVV10 single point with density of states (7 atoms, 6×6×6 k-mesh, 12×12×12 k-mesh for the density of states): 9 s on 16 vCPUs (AMD EPYC)."]}}